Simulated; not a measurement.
{"formula": "Cs2TaI2Cl4", "space_group": "I4/mmm", "property": "band gap", "method": {"name": "HSE06, without phonons or spin–orbit coupling", "program": "dft", "known_error": "In our one test on a magnet of a 4d or 5d metal HSE06's gap was about 2 eV wider than the measured one, and in 44 magnetic insulators of 3d metals it missed by 0.7 eV on average."}, "notes": ["The least direct gap is taken within one spin.", "Spin–orbit coupling, which is left out, may narrow this gap.", "In our tests on 207 iodides, it took 0.2 eV off the gap in the median, and up to 0.5.", "An atomic sphere holds only a third to three quarters of a 4d or 5d ion's spin.", "Coordinates of k are in the reciprocal axes of the conventional cell.", "The remaining notes are on the crystal's structure and ground state.", "The magnetic orders were compared without spin–orbit coupling, which is strong on Ta, and can change which is lowest.", "r²SCAN+rVV10 can choose the wrong magnetic order, or give one to a crystal that really has none."], "caution": "The crystal's structure or ground state is in some doubt; see the notes after the results.", "values": {"band_gap_eV": 0.97, "gap_type": "indirect", "valence_top_at": "zone-boundary point k = (0, 0, 1)", "conduction_bottom_at": "Γ", "least_direct_gap_eV": 1.21, "least_direct_gap_at": "zone-boundary point k = (0, 0, 1)", "band_gap_with_spin_orbit_eV": null, "sizes_of_the_largest_moments_within_atomic_spheres_μB": {"Ta": 0.55}}, "structure": {"cell": {"a": 7.756, "c": 10.261}, "sites": [["Cs", "4d", 0, 0.5, 0.25], ["Ta", "2a", 0, 0, 0], ["I", "4e", 0, 0, 0.274], ["Cl", "8h", 0.2193, 0.2193, 0]], "relaxed_in": "r²SCAN+rVV10", "starting_structure": "a calculated one from the Alexandria database"}, "ground_state": {"method": "r²SCAN+rVV10", "program": "dft", "energy_above_hull_meV_per_atom": 11, "band_gap_eV": 0.11, "band_gap_with_spin_orbit_eV": 0.12, "magnetic_order": "ferromagnetic", "kind_of_order_is_decided_in_this_method": false}, "notes_on_the_results": {"notes": ["Both edges belong to the majority spin.", "HSE06 with spin–orbit coupling isn't set up here for magnets. The change that the coupling makes in r²SCAN+rVV10 would leave a gap of 0.98 eV, but what it does to this partly filled shell there needn't hold in HSE06.", "The remaining notes are on the crystal's structure and ground state.", "The magnetic order is undecided, since the lowest states are too close to rank with confidence. The spins lie 7.5 Å or more apart and hardly couple, so they would be paramagnetic at all but the lowest temperatures.", "A distortion to a lower symmetry strains the crystal by up to 0.3% and shifts atoms by up to 0.02 Å, which is averaged out in the structure that is given."]}, "run_times": {"this_property": ["HSE06 single point with band energies, 3 runs (9 atoms, 3×3×3 k-mesh, spin-polarised): from 32 s (bands at 4 k-points) to 36 s (bands at 5 k-points) on 16 vCPUs (Intel Xeon), summing to 1.7 min.", "PBEsol+U single point, 2 runs (9 atoms, 2×2×2 k-mesh, spin-polarised): 6 to 7 s each on 4 vCPUs (Intel Xeon).", "PBEsol+U search for the lowest filling of the orbitals (9 atoms, 2×2×2 k-mesh, spin-polarised, light settings): 57 s on 4 vCPUs (Intel Xeon).", "Together these used 32 vCPU-minutes."]}}